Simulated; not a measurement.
{"material": "amorphous Si₇₆La₂₄ oxynitride with 48% N", "nominal_atomic_percent": {"La": 9.54, "N": 28.92, "O": 31.33, "Si": 30.21}, "how_its_cells_were_made": "The learned potential PET-MAD-S 1.6 cooled 6 melts of about 102 atoms (starting temperature 3800 to 4300 K) at 83 to 94 K/ps, with its pressure corrected to DFT's, to 45% of their starting temperature, and then to 300 K in a few ps. VASP, in r²SCAN+rVV10 without spin, then relaxed each glass's atoms and volume at 0 K. Springs kept the hot anions from pairing. So fast a quench leaves more disorder than a real glass has, and the composition may really crystallise or unmix.", "cell": "Number 1 of 6. One cell's values scatter about the glass's.", "atoms_in_the_cell": {"La": 10, "N": 30, "O": 32, "Si": 31}, "structure": {"method": "A learned potential's quench, last relaxed in r²SCAN+rVV10 by our DFT code.", "cubic_cell_side_angstrom": 11.07, "positions_angstrom": {"La": [[9.45, 4.5, 1.95], [6.83, 5.34, 7.41], [10.47, 7.48, 11.02], [3.83, 3.54, 8.7], [5.38, 9.35, 2.33], [1.08, 4.16, 4.72], [2.77, 5.57, 0.52], [0.39, 0.93, 10.01], [4.76, 10.52, 8.71], [2.34, 6.49, 7.61]], "N": [[2.67, 1.62, 2.72], [4.32, 8.47, 4.33], [1.68, 10.1, 9.08], [5.1, 1.8, 7.04], [3.87, 9.02, 10.44], [2.7, 5.98, 5.06], [0.31, 10.2, 6.55], [4.63, 5.02, 6.93], [7.54, 6.22, 5.18], [8.51, 3.38, 10.41], [7.07, 0.12, 7.98], [3.53, 3.16, 0.58], [7.35, 0.83, 5.54], [10.59, 3.39, 8.84], [4.95, 5.67, 4.1], [9.35, 1.01, 9.11], [7.28, 4.38, 3.14], [1.48, 4.35, 6.94], [8.35, 6.85, 8.89], [0.22, 0.64, 1.54], [0.91, 0.47, 4.25], [7.11, 1.6, 2.58], [10.02, 7.81, 4.98], [7.18, 0.24, 10.85], [4.02, 0.15, 4.84], [11.0, 5.22, 0.33], [3.26, 9.21, 6.92], [2.32, 0.73, 6.64], [5.21, 6.99, 0.59], [2.63, 10.22, 2.53]], "O": [[6.0, 4.37, 9.56], [6.07, 8.26, 9.28], [2.59, 0.63, 0.18], [8.53, 9.48, 9.47], [9.53, 5.71, 6.72], [10.02, 5.18, 4.19], [3.14, 7.38, 2.4], [0.05, 2.09, 6.43], [4.02, 6.42, 9.36], [10.15, 9.71, 2.97], [1.76, 2.19, 8.65], [7.77, 2.82, 7.7], [1.85, 4.69, 9.65], [5.83, 9.64, 6.3], [6.86, 7.01, 2.64], [7.17, 10.2, 3.46], [7.75, 7.88, 0.26], [1.44, 8.85, 0.74], [3.47, 3.08, 5.29], [10.49, 8.03, 7.57], [10.89, 6.02, 8.91], [9.85, 7.15, 2.21], [8.62, 9.54, 6.39], [2.42, 4.37, 2.66], [6.34, 2.98, 0.8], [1.6, 7.47, 9.86], [9.36, 0.92, 3.71], [5.0, 0.77, 1.15], [4.82, 3.13, 2.99], [0.97, 8.07, 3.29], [4.52, 1.49, 9.74], [7.45, 5.34, 0.6]], "Si": [[9.01, 2.66, 9.01], [6.65, 5.8, 3.83], [10.41, 8.16, 3.36], [3.35, 3.1, 2.28], [4.29, 9.56, 5.59], [3.73, 6.91, 4.03], [7.05, 4.03, 10.71], [6.61, 1.21, 0.95], [4.76, 7.61, 10.17], [4.04, 4.83, 5.39], [7.28, 10.41, 6.43], [8.05, 0.01, 9.44], [1.89, 0.52, 1.64], [10.68, 0.19, 3.07], [3.81, 1.53, 5.98], [0.77, 3.04, 7.67], [2.21, 8.93, 10.2], [7.65, 8.13, 9.68], [2.65, 0.3, 3.83], [6.79, 1.61, 7.03], [7.73, 0.6, 3.84], [9.73, 6.66, 8.0], [10.16, 8.99, 6.29], [2.06, 8.64, 2.27], [1.93, 10.18, 7.38], [6.37, 3.14, 2.59], [3.95, 1.59, 0.16], [9.22, 6.24, 5.16], [6.77, 6.76, 1.03], [0.21, 4.69, 9.81], [0.75, 0.69, 5.92]]}}, "density": {"method": "The volume that VASP's r²SCAN+rVV10 gave after the learned potential's quench.", "known_error": "It was 4% from the measured density (root mean square) in 45 oxide glasses and dense films.", "g_per_cm3": 3.91}, "thermal_conductivity": {"method": "Calculated by the harmonic theory of Allen and Feldman, in r²SCAN+rVV10 without spin, by our plane-wave PAW DFT code. That relaxed the cell's atoms again at its volume, to 0.003 eV/Å, and found its force constants by perturbation theory, at 500 eV and Γ. They were interpolated to 4×4×4 wavevectors, with the long-ranged forces of the Born charges. A mode's diffusivity sums its couplings to the others by the heat flux, and we gave that sum's delta function a Gaussian's standard deviation of 1.4 meV, which is four spacings of the lower half of the modes. The modes have Bose–Einstein statistics, and the structure is frozen at every temperature. Anharmonicity, the long free paths of sound waves, any electrons' heat and a film's interfaces are left out.", "known_error": "It usually reads low, and it failed its check on films. For about 55 bulk oxide glasses at room temperature, it gave a median 0.8 of the measured value, and 0.65 to 1.1 for eight in ten. About a quarter of those were measured as diffusivities, which we multiplied by our own heat capacities. For 19 oxide and nitride films the median was 0.8 too, but that range was 0.5 to 1.6, and it predicted the changes between one laboratory's films no better than assuming none. In–Zn and In–Ga–Zn oxides read 0.45 to 0.75, and no oxide of Hf or Zr could be checked. Other temperatures are nearly unchecked, and the cold values can be much lower still, as Si₃N₄'s was at 100 K.", "at_300_k_w_per_m_k": 0.811, "along_x_y_and_z_at_300_k_w_per_m_k": [0.849, 0.764, 0.821], "by_temperature_w_per_m_k": {"100 K": 0.355, "150 K": 0.523, "200 K": 0.649, "250 K": 0.742, "300 K": 0.811, "400 K": 0.905, "500 K": 0.962, "600 K": 0.998}}, "dielectric_response": {"method": "Perturbation theory in r²SCAN+rVV10 by our DFT code, on a shifted 2×2×2 mesh, with the ions' part from the harmonic modes at Γ. One soft mode can dominate that part in a cell.", "known_error": "These weren't themselves checked against measurements. In 356 oxide cells both constants were a median 2% above those of a method in VASP, whose static constant erred by about 25% against measured oxides. That one was 1.6 to 1.8 times too high for five of nine films with much La or Zr, and only 0.4 to 0.6 of the four highest measured constants, those of Nb₂O₅, SrTa₂O₆, LaLuO₃ and a bismuth borate.", "electronic_dielectric_constant": 3.72, "static_dielectric_constant": 11.1, "mean_born_charges_e": {"La": 4.0, "N": -2.43, "O": -2.09, "Si": 3.22}}, "run_times": ["r²SCAN+rVV10 relaxation, perturbation theory with a field and Allen–Feldman sums in our DFT code (103 atoms): 446 s on 16 vCPUs (AMD EPYC)."]}